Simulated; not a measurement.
{"formula": "Cs2Ag2ZrTe4", "space_group": "C222", "property": "Bader charges", "method": {"name": "r²SCAN+rVV10, with Bader's analysis of the density", "program": "our DFT code", "known_error": "In our tests on over 100 crystals, our DFT code's and VASP's mean charges of an element differed by 0.01 e in the median, and by about 0.3 e at most, in perchlorates, where our DFT code's match a calculation with all the electrons."}, "notes": ["A Bader charge is not an oxidation state: in a salt it's usually smaller, and in an alloy it also counts how the atoms share the space.", "Our own script averages the atoms' charges, and gives any maximum of the density on a bond between two like atoms of a non-metal or metalloid to those atoms.", "The values leave out spin–orbit coupling.", "The remaining notes are on the crystal's structure and ground state.", "r²SCAN+rVV10 puts Cu's and Ag's filled d levels too high, so such a compound's gap is typically 0.6 to 1.1 eV too narrow, and can close."], "values": {"mean_charges_e": {"Cs": 0.78, "Ag": 0.04, "Zr": 1.68, "Te": -0.83}, "mean_basin_volumes_Å3": {"Cs": 39.0, "Ag": 24.6, "Zr": 16.8, "Te": 45.5}}, "structure": {"cell": {"a": 6.547, "b": 15.207, "c": 6.543}, "sites": [["Cs", "4k", 0.25, 0.25, 0.2601], ["Ag", "2a", 0, 0, 0], ["Ag", "2c", 0.5, 0, 0.5], ["Zr", "2b", 0, 0.5, 0], ["Te", "8l", 0.2429, 0.3943, 0.7582]], "relaxed_in": "r²SCAN+rVV10", "starting_structure": "a measured one from the Crystallography Open Database"}, "ground_state": {"method": "r²SCAN+rVV10", "program": "our DFT code", "energy_above_hull_meV_per_atom": 0, "magnetic_order": "none"}, "run_times": {"this_property": ["Our DFT code, r²SCAN+rVV10 single point with Bader charges (9 atoms, 120 k-points): 37 s on 4 vCPUs (AMD EPYC)."]}}